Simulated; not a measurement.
{"formula": "CsNaNpBr6", "space_group": "P-31c", "property": "band gap", "method": {"name": "HSE06, without phonons or spin–orbit coupling", "program": "dft", "known_error": "We have no test on such magnets, and in our tests on four magnetic dioxides of actinides HSE06 missed the measured gap by 0.3 eV on average."}, "notes": ["Spin–orbit coupling, which is left out, splits a partly filled f shell, and may change this gap markedly.", "The remaining notes are on the crystal's structure and ground state.", "A partly filled 5f shell has several states in r²SCAN, and a calculation can end in one that is up to 0.1 eV per atom above the lowest, with another gap and another ranking of the magnetic orders.", "The ground state's moments on neptunium are the spins alone, without the orbital moments that spin–orbit coupling brings. The real moments on neptunium, and their order, may be quite different, or they may vanish.", "r²SCAN puts the filled 5f levels of neptunium too high and the empty ones too low, so the real gap may be much wider than r²SCAN's, as it was by 1.5 to 2 eV in our tests of three dioxides.", "r²SCAN+rVV10 can choose the wrong magnetic order, or give one to a crystal that really has none."], "caution": "The crystal's structure or ground state is in some doubt; see the notes after the results.", "values": {"band_gap_eV": 3.25, "gap_type": "direct", "valence_top_at": "Γ", "conduction_bottom_at": "Γ", "least_direct_gap_eV": 3.25, "band_gap_with_spin_orbit_eV": null}, "structure": {"cell": {"a": 7.36, "c": 15.76}, "sites": [["Cs", "2b", 0, 0, 0], ["Na", "2c", "1/3", "2/3", 0.25], ["Np", "2d", "2/3", "1/3", 0.25], ["Br", "12i", 0.0161, 0.3741, 0.6476]], "relaxed_in": "r²SCAN+rVV10", "starting_structure": "a calculated one from the Alexandria database"}, "ground_state": {"method": "r²SCAN+rVV10", "program": "dft", "energy_above_hull_meV_per_atom": 47, "band_gap_eV": 1.73, "band_gap_with_spin_orbit_eV": 1.54, "magnetic_order": "ferromagnetic", "kind_of_order_is_decided_in_this_method": false}, "notes_on_the_results": {"notes": ["Both edges belong to the majority spin.", "HSE06 with spin–orbit coupling isn't set up here for magnets. The change that the coupling makes in r²SCAN+rVV10 would leave a gap of 3.06 eV, but what it does to this partly filled shell there needn't hold in HSE06.", "The remaining notes are on the crystal's structure and ground state.", "The magnetic order is undecided, since the lowest states are too close to rank with confidence. The spins lie 7.4 Å or more apart and hardly couple, so they would be paramagnetic at all but the lowest temperatures.", "The gap depends on the order: in r²SCAN+rVV10 and on the same k-points, another state, with opposed spins and no net moment, has a gap that is 0.06 eV wider."]}, "run_times": {"this_property": ["HSE06 single point with band energies (18 atoms, 12 k-points, bands at 5 k-points, spin-polarised): 7.7 min on 16 vCPUs (Intel Xeon).", "HSE06 single point with band energies (18 atoms, 12 k-points, bands at 5 k-points, spin-polarised): 5.1 min on 32 vCPUs (Intel Xeon).", "PBEsol+U single point, 7 runs (18 atoms, 4 k-points, spin-polarised): 25 s to 5.8 min each on 4 vCPUs (Intel Xeon), summing to 26 min.", "PBEsol+U search for the lowest filling of the orbitals (18 atoms, 4 k-points, spin-polarised, light settings): 14 min on 4 vCPUs (Intel Xeon).", "Together these used 7.5 vCPU-hours."]}}